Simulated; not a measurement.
{"formula": "Ni2Mn3W(PO4)6", "space_group": "P1", "property": "electric field gradients and quadrupole couplings", "method": {"name": "r²SCAN+U (U = 2.4 eV on Ni, 1.7 eV on Mn and 3 eV on W)", "program": "our DFT code", "known_error": "In our tests on 74 crystals, none a known magnet or with a U, 83 quadrupole couplings lay typically 10% from the measured ones, but small ones can be far off, and in four salts with nearly degenerate d orbitals Fe's Mössbauer splittings were mostly 1.6 to 3 times too large."}, "notes": ["The gradients are for atoms at rest. Vzz is the tensor's principal value of largest size. A coupling is the size of eQVzz/h, for the isotope's tabulated quadrupole moment Q (Stone, IAEA, INDC(NDS)-0833, 2021). A site's number counts its element's sites in the structure's order.", "Spin–orbit coupling is left out, which can move the gradients at and beside W. In our tests it moved some heavy elements' by next to nothing, and Bi's in Bi₂Se₃ by over half.", "We haven't compared a gradient at W with measurement, so the known error doesn't cover it.", "The gradients are those of the magnetic state, whose order, uneven filling of the orbitals or slight distortion can give a site a gradient or an asymmetry that the structure's symmetry forbids. Where it makes a site's atoms differ, the largest is given. An NQR line leaves out the hyperfine field of that order, which would split it.", "The remaining notes are on the crystal's structure and ground state.", "In our tests on oxides, the gap in r²SCAN with a U missed measured ones by 0.5 eV on average, and was about as often too wide as too narrow.", "r²SCAN+U can choose the wrong magnetic order, or give one to a crystal that really has none.", "With a U, an order of the d orbitals can distort a crystal far more than it really does."], "caution": "Some of these results are doubtful; see the notes after them.", "values": {"sites": {"Ni1": {"Vzz_1e21_V_per_m2": -2.06, "asymmetry": 0.78, "isotope": "61Ni", "quadrupole_coupling_size_MHz": 8.06, "highest_NQR_line_MHz": 4.42}, "Ni2": {"Vzz_1e21_V_per_m2": 2.07, "asymmetry": 0.74, "isotope": "61Ni", "quadrupole_coupling_size_MHz": 8.1, "highest_NQR_line_MHz": 4.4}, "Mn1": {"Vzz_1e21_V_per_m2": -7.03, "asymmetry": 0.26, "Vzz_axis": "towards a neighbouring O", "isotope": "55Mn", "quadrupole_coupling_size_MHz": 56.1, "highest_NQR_line_MHz": 16.6}, "Mn2": {"Vzz_1e21_V_per_m2": -7.53, "asymmetry": 0.79, "Vzz_axis": "towards a neighbouring O", "isotope": "55Mn", "quadrupole_coupling_size_MHz": 60.1, "highest_NQR_line_MHz": 16.5}, "Mn3": {"Vzz_1e21_V_per_m2": 2.53, "asymmetry": 0.37, "Vzz_axis": "at 71° to its shortest bond (to O)", "isotope": "55Mn", "quadrupole_coupling_size_MHz": 20.2, "highest_NQR_line_MHz": 5.91}, "W": {"Vzz_1e21_V_per_m2": -4.57, "asymmetry": 0.64}, "P1": {"Vzz_1e21_V_per_m2": 5.0, "asymmetry": 0.78}, "P2": {"Vzz_1e21_V_per_m2": 5.71, "asymmetry": 0.59}, "P3": {"Vzz_1e21_V_per_m2": 5.29, "asymmetry": 0.87}, "P4": {"Vzz_1e21_V_per_m2": 6.41, "asymmetry": 0.39}, "P5": {"Vzz_1e21_V_per_m2": 5.33, "asymmetry": 0.86}, "P6": {"Vzz_1e21_V_per_m2": 5.92, "asymmetry": 0.94}, "O1": {"Vzz_1e21_V_per_m2": 8.92, "asymmetry": 0.15, "isotope": "17O", "quadrupole_coupling_size_MHz": 5.52, "highest_NQR_line_MHz": 1.65}, "O2": {"Vzz_1e21_V_per_m2": 9.65, "asymmetry": 0.87, "isotope": "17O", "quadrupole_coupling_size_MHz": 5.98, "highest_NQR_line_MHz": 1.61}, "O3": {"Vzz_1e21_V_per_m2": 10.2, "asymmetry": 0.49, "isotope": "17O", "quadrupole_coupling_size_MHz": 6.34, "highest_NQR_line_MHz": 1.82}, "O4": {"Vzz_1e21_V_per_m2": 9.47, "asymmetry": 0.13, "isotope": "17O", "quadrupole_coupling_size_MHz": 5.86, "highest_NQR_line_MHz": 1.75}, "O5": {"Vzz_1e21_V_per_m2": 11.3, "asymmetry": 0.28, "isotope": "17O", "quadrupole_coupling_size_MHz": 6.99, "highest_NQR_line_MHz": 2.06}, "O6": {"Vzz_1e21_V_per_m2": 9.18, "asymmetry": 0.69, "isotope": "17O", "quadrupole_coupling_size_MHz": 5.68, "highest_NQR_line_MHz": 1.58}, "O7": {"Vzz_1e21_V_per_m2": 9.83, "asymmetry": 0.43, "isotope": "17O", "quadrupole_coupling_size_MHz": 6.08, "highest_NQR_line_MHz": 1.76}, "O8": {"Vzz_1e21_V_per_m2": 9.77, "asymmetry": 0.12, "isotope": "17O", "quadrupole_coupling_size_MHz": 6.05, "highest_NQR_line_MHz": 1.81}, "O9": {"Vzz_1e21_V_per_m2": 11.5, "asymmetry": 0.28, "isotope": "17O", "quadrupole_coupling_size_MHz": 7.1, "highest_NQR_line_MHz": 2.1}, "O10": {"Vzz_1e21_V_per_m2": 10.1, "asymmetry": 0.95, "isotope": "17O", "quadrupole_coupling_size_MHz": 6.28, "highest_NQR_line_MHz": 1.67}, "O11": {"Vzz_1e21_V_per_m2": 9.12, "asymmetry": 0.65, "isotope": "17O", "quadrupole_coupling_size_MHz": 5.65, "highest_NQR_line_MHz": 1.58}, "O12": {"Vzz_1e21_V_per_m2": 9.35, "asymmetry": 0.12, "isotope": "17O", "quadrupole_coupling_size_MHz": 5.79, "highest_NQR_line_MHz": 1.73}, "O13": {"Vzz_1e21_V_per_m2": 11.5, "asymmetry": 0.24, "isotope": "17O", "quadrupole_coupling_size_MHz": 7.09, "highest_NQR_line_MHz": 2.1}, "O14": {"Vzz_1e21_V_per_m2": 10.5, "asymmetry": 0.63, "isotope": "17O", "quadrupole_coupling_size_MHz": 6.51, "highest_NQR_line_MHz": 1.83}, "O15": {"Vzz_1e21_V_per_m2": 9.02, "asymmetry": 0.52, "isotope": "17O", "quadrupole_coupling_size_MHz": 5.58, "highest_NQR_line_MHz": 1.6}, "O16": {"Vzz_1e21_V_per_m2": 8.92, "asymmetry": 0.18, "isotope": "17O", "quadrupole_coupling_size_MHz": 5.52, "highest_NQR_line_MHz": 1.65}, "O17": {"Vzz_1e21_V_per_m2": 9.37, "asymmetry": 0.09, "isotope": "17O", "quadrupole_coupling_size_MHz": 5.8, "highest_NQR_line_MHz": 1.74}, "O18": {"Vzz_1e21_V_per_m2": 10.2, "asymmetry": 0.48, "isotope": "17O", "quadrupole_coupling_size_MHz": 6.34, "highest_NQR_line_MHz": 1.82}, "O19": {"Vzz_1e21_V_per_m2": -10.6, "asymmetry": 0.85, "isotope": "17O", "quadrupole_coupling_size_MHz": 6.57, "highest_NQR_line_MHz": 1.78}, "O20": {"Vzz_1e21_V_per_m2": 8.62, "asymmetry": 0.16, "isotope": "17O", "quadrupole_coupling_size_MHz": 5.34, "highest_NQR_line_MHz": 1.59}, "O21": {"Vzz_1e21_V_per_m2": 10.9, "asymmetry": 0.13, "isotope": "17O", "quadrupole_coupling_size_MHz": 6.72, "highest_NQR_line_MHz": 2.01}, "O22": {"Vzz_1e21_V_per_m2": -9.45, "asymmetry": 0.99, "isotope": "17O", "quadrupole_coupling_size_MHz": 5.85, "highest_NQR_line_MHz": 1.55}, "O23": {"Vzz_1e21_V_per_m2": 10.1, "asymmetry": 0.46, "isotope": "17O", "quadrupole_coupling_size_MHz": 6.27, "highest_NQR_line_MHz": 1.81}, "O24": {"Vzz_1e21_V_per_m2": 9.42, "asymmetry": 0.29, "isotope": "17O", "quadrupole_coupling_size_MHz": 5.83, "highest_NQR_line_MHz": 1.72}}}, "structure": {"cell": {"a": 8.397, "b": 8.408, "c": 8.567, "alpha": 61.15, "beta": 61.31, "gamma": 61.51}, "sites": [["Ni", "1a", 0, 0, 0], ["Ni", "1a", 0.4965, 0.509, 0.5091], ["Mn", "1a", 0.1368, 0.1466, 0.1424], ["Mn", "1a", 0.6486, 0.644, 0.6436], ["Mn", "1a", 0.856, 0.8568, 0.855], ["W", "1a", 0.3558, 0.3542, 0.3562], ["P", "1a", 0.0473, 0.7578, 0.4511], ["P", "1a", 0.2498, 0.5464, 0.9512], ["P", "1a", 0.4508, 0.0374, 0.7523], ["P", "1a", 0.5387, 0.9504, 0.2456], ["P", "1a", 0.7571, 0.45, 0.0489], ["P", "1a", 0.9405, 0.2531, 0.5522], ["O", "1a", 0.0372, 0.8039, 0.6034], ["O", "1a", 0.0622, 0.9138, 0.2549], ["O", "1a", 0.1004, 0.7379, 0.9608], ["O", "1a", 0.1098, 0.338, 0.4751], ["O", "1a", 0.182, 0.3885, 0.9949], ["O", "1a", 0.2527, 0.5908, 0.4162], ["O", "1a", 0.2544, 0.0469, 0.9015], ["O", "1a", 0.3335, 0.4756, 0.1157], ["O", "1a", 0.3818, 0.0074, 0.1718], ["O", "1a", 0.4101, 0.5624, 0.759], ["O", "1a", 0.416, 0.2446, 0.5879], ["O", "1a", 0.4672, 0.1128, 0.3355], ["O", "1a", 0.5088, 0.8859, 0.6691], ["O", "1a", 0.5478, 0.7577, 0.4025], ["O", "1a", 0.5925, 0.4102, 0.2522], ["O", "1a", 0.6022, 0.028, 0.8029], ["O", "1a", 0.6842, 0.494, 0.8991], ["O", "1a", 0.7315, 0.9631, 0.1015], ["O", "1a", 0.7479, 0.4209, 0.5681], ["O", "1a", 0.8063, 0.6024, 0.0408], ["O", "1a", 0.8929, 0.6837, 0.4951], ["O", "1a", 0.9161, 0.2512, 0.0632], ["O", "1a", 0.9515, 0.1075, 0.7426], ["O", "1a", 0.9732, 0.188, 0.4025]], "relaxed_in": "r²SCAN+U (U = 2.4 eV on Ni, 1.7 eV on Mn and 3 eV on W)", "starting_structure": "a calculated one from the Materials Project"}, "ground_state": {"method": "r²SCAN+U", "program": "our DFT code", "energy_above_hull_meV_per_atom": 73, "magnetic_order": "ferrimagnetic", "kind_of_order_is_decided_in_this_method": false}, "notes_on_the_results": {"notes": ["By Löwdin's projections, Mn1's d orbitals hold 4.93 electrons, and dxy + dx²−y² − (dxz + dyz)/2 − dz² is −0.46, with z along the axis of Vzz; Mn2's d orbitals hold 4.93 electrons, and dxy + dx²−y² − (dxz + dyz)/2 − dz² is −0.43, with z along the axis of Vzz; Mn3's d orbitals hold 5.19 electrons, and dxy + dx²−y² − (dxz + dyz)/2 − dz² is +0.01, with z along the axis of Vzz. These counts move charge from anions to cations, so they compare only between sites with like neighbours, and to about 0.03 electron. A positive imbalance makes Vzz more positive, but uneven p orbitals, which aren't counted, often outweigh it.", "The gradient at Ni1 and Ni2 is less sure than the known error says. In our repeats of gradients over 0.3 × 10²¹ V/m² that passed our other checks, our DFT code's and VASP's sizes differed by over a quarter at 17 of 48 sites of Ni and 12 of 44 of Ir, against 4% of all others.", "Where the asymmetry is near 1, Vzz's sign and axis say little.", "The remaining notes are on the crystal's structure and ground state.", "The crystal's relaxation began in space group R3 with 36 atoms in the primitive cell, and didn't keep that symmetry.", "The magnetic order is undecided, since the lowest states are too close to rank with confidence.", "The electrons with a U may settle in several states, and this is the lowest that a search found in this cell.", "The ground state's band edges weren't searched for again with spin–orbit coupling, so its gap with that may be too wide."]}, "run_times": {"this_property": ["Our DFT code, r²SCAN+U single point with electric field gradients (36 atoms, 144 k-points, spin-polarised): 5.3 min on 16 vCPUs (AMD EPYC).", "Our DFT code, r²SCAN+U single point (36 atoms, 144 k-points, spin-polarised): 4.8 min on 16 vCPUs (AMD EPYC).", "Together these used 2.7 vCPU-hours."]}}